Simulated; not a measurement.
{"subject": "A step of wet etching: the Si–O bond of Si(OH)₂F–OSi(OH)₃, attacked in water by water, helped by H₂SO₄, with 3 further water molecules", "context": "The cluster is a free molecule that stands for one site of SiO₂, with no lattice to hold it. The etchant is met in hot sulfuric acid. Clusters and etchants are crossed systematically, so this needn't be a workable etch, and one step's rate isn't a film's etch rate.", "cluster_smiles": "O[Si](O)(O)[O:2][Si:1](O)(O)F", "etchant_smiles": "[OH2:3].OS(O)(=O)=O", "numbered_atoms": "1 is the centre, 2 leaves it, and 3 or an atom like it attacks. Protons on N, O, S and halogens are free to move, so the names are of the starting forms.", "total_charge": 0, "method": {"search": "A learned potential (OrbMol-v2), with a correction for the solvent that we fitted to DFT, searched at random for the complexes, intermediates and saddles, with protons passing directly or by way of the other molecules. It kept only paths on which the named etchant breaks the named bond, though a water may bind the centre too, and which leave the cluster's other bonds whole. So an attack by another of the molecules, on another bond or on a capping group may be faster. Most of that search ran on a quicker network that we taught to copy the potential, which then refined the lowest. All structures are closed shells, so no path by way of radicals, or of the solid's own electrons and holes, was searched.", "structures_and_vibrations": "B3LYP-D4 in PySCF, in a C-PCM continuum of water with SMD's radii (but at least 2 Å for metals), then converged the lowest candidates, followed each saddle downhill to both its ends by relaxations in short steps, and gave the vibrations, by differences of its forces. Its basis is def2-SVP on H to F, and def2-TZVP on heavier atoms without the main groups' f functions, with diffuse functions on N, chalcogens and halogens. Every structure, vibration and energy here is from DFT or beyond. ", "energies": "Final energies are single points by PySCF, in the def2-TZVPD basis with density fitting, in SMD's continuum of water at 25 °C, with SMD18's radii for Br and I and at least 2 Å for each metal. Elements past Kr have def2's scalar-relativistic core potentials, and there is no other relativity, no spin–orbit coupling and no counterpoise correction. The second continuum is C-PCM, with 1.2 times the van der Waals radii (1.32 Å for H, and at least 2.4 Å for metals) and no surface tensions. The values in a vacuum are on the same structures. There most ions with two or more negative charges don't bind their last electrons, which only the basis holds in. CCSD(T) is a composite estimate of its basis limit in a vacuum, with ωB97M-V's solvation energy added: Hartree–Fock in quadruple zeta, MP2's correlation extrapolated from triple and quadruple zeta (both by PySCF), and Psi4's DLPNO-CCSD(T) less its local MP2 in triple zeta, with its normal cut-offs, but for a tight one on pairs and looser ones on triples. The bases are jun-cc-pV(n+d)Z for H, B to F and Al to Cl, cc-pwCVnZ for the d block, and aug-cc-pwCVnZ less its highest diffuse shell for the heavier p block, with core potentials from Cu on. The d block's outer cores and the heavier p block's d shells are correlated, and other cores are frozen. On 14 small reactions of ours, the local approximation was 0.014 eV (0.6% of their mean size) from canonical CCSD(T) on average, and at most 0.04 eV (3%), and bound every complex a little too weakly.", "charges_and_bond_orders": "Charges, Wiberg's bond orders (both in intrinsic atomic orbitals) and frontier levels are ωB97M-V's in SMD. Atoms are numbered by their lines in that point's own structure, and angles are in degrees.", "free_energies": "A free energy adds to each method's energy the zero-point and thermal terms of a rigid rotor and harmonic oscillator, with Grimme's free-rotor entropy for soft modes, at 1 mol/L. Each state is the lowest arrangement that was found for it, with no symmetry number or entropy of conformers, so values are for one bond. Changes of conformer and of hydrogen bonds, the moves of protons away from an intermediate's centre or within the reactants' and products' complexes, and a metal's uptake of water are all taken to be fast.", "barriers_and_rates": "The barrier is the largest rise in free energy along the path, from the separate reactants, their complex, or any intermediate that is reached before that rise's top. B3LYP-D4, with estimated thermal terms, judges which minima off the path are so reached. But where such a minimum seemed deep enough to raise the barrier, and its way in lay within about 30 kJ/mol of that top, ωB97M-V at 25 °C settles it for all methods. Every method's barrier is along the path that is lowest by ωB97M-V, which needn't be its own lowest. Rates are Eyring's, with no tunnelling or recrossing. The continuum is that of pure water at 25 °C at every temperature, which is a rough stand-in for a hot or concentrated bath, and its own entropy is counted in the energy. Bringing molecules together costs a gas's entropy here, so a barrier from the separate reactants probably grows too fast with temperature, by roughly 15 kJ/mol in 100 K, and these rates give no reliable activation energy."}, "known_errors": "These calculations missed their check against measurements, in every method. On 31 measured rates of molecules in water, ωB97M-V's barriers are 13 kJ/mol (17%) off on average, which is over a hundredfold in rate. It orders 49 of 53 clearly different pairs of molecules' rates rightly, but its differences are about as far off as the measured ones are large. Against 19 etch rates of Si, Ge and their compounds, each taken as one site's barrier, it's 27 kJ/mol (30%) off, and orders only 16 of 21 clear pairs rightly, so it doesn't predict selectivities. Its 22 activation energies are 30 kJ/mol (51%) too low on average. No molecule tested an oxidation, fluoride's attack on Si, or any bond of Si or Ge but Si–O, and nothing tested HfO₂, ZrO₂, a low-k film or any III–V compound but AlN. For Si–O bonds, ωB97M-V's barriers are 13 kJ/mol (19%) too high on average for four methylsiloxanes with H₃O⁺ and OH⁻, but 30 (30%) too low against six etch rates of silica. Water's own path also runs in such a bath, so a barrier above water's doesn't mean that this etchant slows the step. In our own tests, three new searches in place of the one, with an earlier and less thorough way of following them up, moved 102 barriers by 4 kJ/mol (6%) on average, 13 of them by over 10, and by at most 26. Converging and vibrating the structures again in a triple-zeta basis on every atom moved 21 smaller cases' barriers by 1.2 kJ/mol (1.4%) on average, and by at most 4. The forces leave out the grid's response. Adding it, on a finer grid, moved 34 structures' free energies by 0.3 kJ/mol on average (0.4% of a typical barrier), and by at most 3.", "separate_reactants": {"about": "The zero of every level is the cluster alone at 1 mol/L, and the etchant together with its waters at 1 mol/L, each in the continuum. That leaves out the coming together of HSO₄⁻ and H₃O⁺ from a dilute bath, whose free energy is +13 kJ/mol by ωB97M-V at 1 mol/L, from three waters round each.", "cluster": {"centre": "Si6", "centre's_charge": 2.04, "centre's_neighbours": [{"atoms": "Si6–O5", "group": "O(Si), which leaves", "length_ang": 1.609, "bond_order": 0.73, "charge": -1.03, "hydrogen_bonds_accepted": 0}, {"atoms": "Si6–O7", "group": "OH", "length_ang": 1.621, "bond_order": 0.78, "charge": -0.91, "hydrogen_bonds_accepted": 0, "angle_from_the_leaving_atom": 114}, {"atoms": "Si6–O8", "group": "OH", "length_ang": 1.618, "bond_order": 0.78, "charge": -0.91, "hydrogen_bonds_accepted": 0, "angle_from_the_leaving_atom": 109}, {"atoms": "Si6–F9", "group": "F", "length_ang": 1.608, "bond_order": 0.63, "charge": -0.58, "hydrogen_bonds_accepted": 0, "angle_from_the_leaving_atom": 106}], "highest_filled_eV": -11.588, "lowest_empty_eV": 0.46, "imaginary_modes_counted_as_real_per_cm": ["20i"]}, "etchant_with_its_waters": {"molecules": "HSO₄⁻ + H₃O⁺ + 3 H₂O", "highest_filled_eV": -10.392}}, "mechanism": "associative: the centre takes a new group, and the bond breaks afterwards", "lowest_path_found": [{"point": "the reactants' complex", "molecules": "Si₂H₅O₆F + HSO₄⁻ + H₃O⁺ + 3 H₂O", "free_energy_at_25_C_kJ_per_mol": {"ωB97M-V": 6.6, "PBE0-D3(BJ)": -2.8, "r²SCAN-D4": -2.6, "LC-ωPBE-D3(BJ)": 5.8, "ωB97M-V in C-PCM": -0.4}, "energy_without_thermal_terms_by_ωB97M-V_kJ_per_mol": -69.1, "centre": "Si6", "centre's_charge": 2.02, "centre's_neighbours": [{"atoms": "Si6–O5", "group": "O(Si), which leaves", "length_ang": 1.612, "bond_order": 0.72, "charge": -1.02, "hydrogen_bonds_accepted": 0}, {"atoms": "Si6–O7", "group": "OH", "length_ang": 1.627, "bond_order": 0.75, "charge": -0.9, "hydrogen_bonds_accepted": 1, "angle_from_the_leaving_atom": 111}, {"atoms": "Si6–O8", "group": "OH", "length_ang": 1.61, "bond_order": 0.81, "charge": -0.93, "hydrogen_bonds_accepted": 0, "angle_from_the_leaving_atom": 115}, {"atoms": "Si6–F9", "group": "F", "length_ang": 1.606, "bond_order": 0.62, "charge": -0.59, "hydrogen_bonds_accepted": 0, "angle_from_the_leaving_atom": 106}]}, {"point": "saddle 1", "what": "Between the two ends of its descents, Si6–O18 forms.", "unstable_mode_per_cm": "168i", "that_mode_mostly_changes": ["Si6–O18"], "free_energy_at_25_C_kJ_per_mol": {"PBE0-D3(BJ)": 53.2, "r²SCAN-D4": 49.4, "LC-ωPBE-D3(BJ)": 56.2, "ωB97M-V in C-PCM": 47.8}, "energy_without_thermal_terms_by_ωB97M-V_kJ_per_mol": -25.3, "centre": "Si6", "centre's_charge": 1.98, "centre's_neighbours": [{"atoms": "Si6–O5", "group": "O(Si), which leaves", "length_ang": 1.621, "bond_order": 0.71, "charge": -1.02, "hydrogen_bonds_accepted": 0}, {"atoms": "Si6–O7", "group": "OH", "length_ang": 1.661, "bond_order": 0.69, "charge": -0.86, "hydrogen_bonds_accepted": 1, "angle_from_the_leaving_atom": 114}, {"atoms": "Si6–O8", "group": "OH", "length_ang": 1.63, "bond_order": 0.78, "charge": -0.9, "hydrogen_bonds_accepted": 0, "angle_from_the_leaving_atom": 118}, {"atoms": "Si6–F9", "group": "F", "length_ang": 1.639, "bond_order": 0.58, "charge": -0.61, "hydrogen_bonds_accepted": 0, "angle_from_the_leaving_atom": 101}, {"atoms": "Si6–O18", "group": "OH₂", "length_ang": 2.32, "bond_order": 0.2, "charge": -0.76, "hydrogen_bonds_accepted": 0, "angle_from_the_leaving_atom": 82}]}, {"point": "intermediate 1", "what": "an adduct", "molecules": "Si₂H₇O₇F + HSO₄⁻ + H₃O⁺ + 2 H₂O", "free_energy_at_25_C_kJ_per_mol": {"ωB97M-V": 39.7, "PBE0-D3(BJ)": 40.8, "r²SCAN-D4": 36.3, "LC-ωPBE-D3(BJ)": 40.9, "ωB97M-V in C-PCM": 39.5}, "energy_without_thermal_terms_by_ωB97M-V_kJ_per_mol": -39.8, "centre": "Si6", "centre's_charge": 1.94, "centre's_neighbours": [{"atoms": "Si6–O5", "group": "O(Si), which leaves", "length_ang": 1.65, "bond_order": 0.67, "charge": -1.02, "hydrogen_bonds_accepted": 0}, {"atoms": "Si6–O7", "group": "OH", "length_ang": 1.682, "bond_order": 0.66, "charge": -0.86, "hydrogen_bonds_accepted": 1, "angle_from_the_leaving_atom": 117}, {"atoms": "Si6–O8", "group": "OH", "length_ang": 1.654, "bond_order": 0.74, "charge": -0.91, "hydrogen_bonds_accepted": 0, "angle_from_the_leaving_atom": 121}, {"atoms": "Si6–F9", "group": "F", "length_ang": 1.696, "bond_order": 0.52, "charge": -0.63, "hydrogen_bonds_accepted": 0, "angle_from_the_leaving_atom": 94}, {"atoms": "Si6–O18", "group": "OH₂", "length_ang": 1.884, "bond_order": 0.4, "charge": -0.71, "hydrogen_bonds_accepted": 0, "angle_from_the_leaving_atom": 87}]}, {"point": "saddle 2", "what": "Between the two ends of its descents, H25 moves from O10 to O17.", "unstable_mode_per_cm": "375i", "that_mode_mostly_changes": ["O17–H25", "O10–H25"], "free_energy_at_25_C_kJ_per_mol": {"ωB97M-V": 63.2, "PBE0-D3(BJ)": 56.4, "r²SCAN-D4": 50.4, "LC-ωPBE-D3(BJ)": 59.5, "ωB97M-V in C-PCM": 65.5}, "energy_without_thermal_terms_by_ωB97M-V_kJ_per_mol": -10.6, "centre": "Si6", "centre's_charge": 1.94, "centre's_neighbours": [{"atoms": "Si6–O5", "group": "O(Si), which leaves", "length_ang": 1.749, "bond_order": 0.56, "charge": -1.05, "hydrogen_bonds_accepted": 0}, {"atoms": "Si6–O7", "group": "OH", "length_ang": 1.688, "bond_order": 0.66, "charge": -0.86, "hydrogen_bonds_accepted": 1, "angle_from_the_leaving_atom": 94}, {"atoms": "Si6–O8", "group": "OH", "length_ang": 1.663, "bond_order": 0.73, "charge": -0.91, "hydrogen_bonds_accepted": 0, "angle_from_the_leaving_atom": 93}, {"atoms": "Si6–F9", "group": "F", "length_ang": 1.691, "bond_order": 0.5, "charge": -0.65, "hydrogen_bonds_accepted": 0, "angle_from_the_leaving_atom": 175}, {"atoms": "Si6–O10", "group": "OH₂", "length_ang": 1.75, "bond_order": 0.54, "charge": -0.75, "hydrogen_bonds_accepted": 0, "angle_from_the_leaving_atom": 89}], "other_changing_bonds": [{"atoms": "O10–H25", "length_ang": 1.181, "bond_order": 0.43}, {"atoms": "O17–H25", "length_ang": 1.231, "bond_order": 0.39}]}, {"point": "intermediate 2", "what": "an adduct", "molecules": "Si₂H₆O₇F⁻ + HSO₄⁻ + 2 H₃O⁺ + H₂O", "free_energy_at_25_C_kJ_per_mol": {"ωB97M-V": 52.9, "PBE0-D3(BJ)": 48.3, "r²SCAN-D4": 41.3, "LC-ωPBE-D3(BJ)": 50.7, "ωB97M-V in C-PCM": 51.7}, "energy_without_thermal_terms_by_ωB97M-V_kJ_per_mol": -33.5, "centre": "Si6", "centre's_charge": 1.93, "centre's_neighbours": [{"atoms": "Si6–O5", "group": "O(Si), which leaves", "length_ang": 1.764, "bond_order": 0.51, "charge": -1.01, "hydrogen_bonds_accepted": 1}, {"atoms": "Si6–O7", "group": "OH", "length_ang": 1.695, "bond_order": 0.64, "charge": -0.84, "hydrogen_bonds_accepted": 1, "angle_from_the_leaving_atom": 88}, {"atoms": "Si6–O8", "group": "OH", "length_ang": 1.673, "bond_order": 0.7, "charge": -0.89, "hydrogen_bonds_accepted": 1, "angle_from_the_leaving_atom": 91}, {"atoms": "Si6–F9", "group": "F", "length_ang": 1.716, "bond_order": 0.51, "charge": -0.65, "hydrogen_bonds_accepted": 0, "angle_from_the_leaving_atom": 177}, {"atoms": "Si6–O18", "group": "OH", "length_ang": 1.691, "bond_order": 0.65, "charge": -0.84, "hydrogen_bonds_accepted": 1, "angle_from_the_leaving_atom": 89}]}, {"point": "saddle 3", "what": "Between the two ends of its descents, H27 moves from O13 to O5.", "unstable_mode_per_cm": "688i", "that_mode_mostly_changes": ["O13–H27", "O5–H27"], "free_energy_at_25_C_kJ_per_mol": {"ωB97M-V": 60.6, "PBE0-D3(BJ)": 53.0, "r²SCAN-D4": 45.3, "LC-ωPBE-D3(BJ)": 53.9, "ωB97M-V in C-PCM": 65.2}, "energy_without_thermal_terms_by_ωB97M-V_kJ_per_mol": -11.1, "centre": "Si6", "centre's_charge": 1.94, "centre's_neighbours": [{"atoms": "Si6–O5", "group": "OH(Si), which leaves", "length_ang": 1.83, "bond_order": 0.43, "charge": -0.92, "hydrogen_bonds_accepted": 0}, {"atoms": "Si6–O7", "group": "OH", "length_ang": 1.683, "bond_order": 0.66, "charge": -0.84, "hydrogen_bonds_accepted": 1, "angle_from_the_leaving_atom": 87}, {"atoms": "Si6–O8", "group": "OH", "length_ang": 1.663, "bond_order": 0.7, "charge": -0.89, "hydrogen_bonds_accepted": 0, "angle_from_the_leaving_atom": 87}, {"atoms": "Si6–F9", "group": "F", "length_ang": 1.695, "bond_order": 0.53, "charge": -0.64, "hydrogen_bonds_accepted": 0, "angle_from_the_leaving_atom": 179}, {"atoms": "Si6–O18", "group": "OH", "length_ang": 1.68, "bond_order": 0.67, "charge": -0.85, "hydrogen_bonds_accepted": 1, "angle_from_the_leaving_atom": 88}], "other_changing_bonds": [{"atoms": "O5–H27", "length_ang": 1.192, "bond_order": 0.41}, {"atoms": "O13–H27", "length_ang": 1.223, "bond_order": 0.41}]}, {"point": "intermediate 3", "what": "an adduct", "molecules": "Si₂H₇O₇F + HSO₄⁻ + H₃O⁺ + 2 H₂O", "free_energy_at_25_C_kJ_per_mol": {"ωB97M-V": 54.6, "PBE0-D3(BJ)": 53.4, "r²SCAN-D4": 47.7, "LC-ωPBE-D3(BJ)": 54.7, "ωB97M-V in C-PCM": 51.2}, "energy_without_thermal_terms_by_ωB97M-V_kJ_per_mol": -28.2, "centre": "Si6", "centre's_charge": 1.95, "centre's_neighbours": [{"atoms": "Si6–O5", "group": "OH(Si), which leaves", "length_ang": 1.925, "bond_order": 0.35, "charge": -0.84, "hydrogen_bonds_accepted": 0}, {"atoms": "Si6–O7", "group": "OH", "length_ang": 1.662, "bond_order": 0.7, "charge": -0.88, "hydrogen_bonds_accepted": 1, "angle_from_the_leaving_atom": 85}, {"atoms": "Si6–O8", "group": "OH", "length_ang": 1.656, "bond_order": 0.71, "charge": -0.89, "hydrogen_bonds_accepted": 1, "angle_from_the_leaving_atom": 85}, {"atoms": "Si6–F9", "group": "F", "length_ang": 1.679, "bond_order": 0.54, "charge": -0.63, "hydrogen_bonds_accepted": 0, "angle_from_the_leaving_atom": 179}, {"atoms": "Si6–O18", "group": "OH", "length_ang": 1.675, "bond_order": 0.68, "charge": -0.85, "hydrogen_bonds_accepted": 1, "angle_from_the_leaving_atom": 85}]}, {"point": "saddle 4", "what": "Between the two ends of its descents, Si6–O5 breaks.", "unstable_mode_per_cm": "108i", "that_mode_mostly_changes": ["O5–Si6"], "free_energy_at_25_C_kJ_per_mol": {"ωB97M-V": 56.6, "PBE0-D3(BJ)": 56.7, "r²SCAN-D4": 52.3, "LC-ωPBE-D3(BJ)": 58.8, "ωB97M-V in C-PCM": 52.8}, "energy_without_thermal_terms_by_ωB97M-V_kJ_per_mol": -18.2, "centre": "Si6", "centre's_charge": 1.97, "centre's_neighbours": [{"atoms": "Si6–O5", "group": "OH(Si), which leaves", "length_ang": 2.219, "bond_order": 0.22, "charge": -0.87, "hydrogen_bonds_accepted": 0}, {"atoms": "Si6–O7", "group": "OH", "length_ang": 1.634, "bond_order": 0.77, "charge": -0.9, "hydrogen_bonds_accepted": 0, "angle_from_the_leaving_atom": 84}, {"atoms": "Si6–O8", "group": "OH", "length_ang": 1.647, "bond_order": 0.72, "charge": -0.89, "hydrogen_bonds_accepted": 1, "angle_from_the_leaving_atom": 81}, {"atoms": "Si6–F9", "group": "F", "length_ang": 1.644, "bond_order": 0.57, "charge": -0.61, "hydrogen_bonds_accepted": 0, "angle_from_the_leaving_atom": 179}, {"atoms": "Si6–O18", "group": "OH", "length_ang": 1.661, "bond_order": 0.69, "charge": -0.86, "hydrogen_bonds_accepted": 1, "angle_from_the_leaving_atom": 81}]}, {"point": "the products' complex", "molecules": "SiH₄O₄ + SiH₃O₃F + HSO₄⁻ + H₃O⁺ + 2 H₂O", "free_energy_at_25_C_kJ_per_mol": {"ωB97M-V": 31.5, "PBE0-D3(BJ)": 22.8, "r²SCAN-D4": 22.3, "LC-ωPBE-D3(BJ)": 32.7, "ωB97M-V in C-PCM": 22.8}, "energy_without_thermal_terms_by_ωB97M-V_kJ_per_mol": -37.2, "centre": "Si6", "centre's_charge": 2.01, "centre's_neighbours": [{"atoms": "Si6–O5", "group": "OH(Si), which leaves", "length_ang": 4.705, "bond_order": 0, "charge": -0.93, "hydrogen_bonds_accepted": 0}, {"atoms": "Si6–O7", "group": "OH", "length_ang": 1.616, "bond_order": 0.79, "charge": -0.93, "hydrogen_bonds_accepted": 0}, {"atoms": "Si6–O8", "group": "OH", "length_ang": 1.618, "bond_order": 0.79, "charge": -0.93, "hydrogen_bonds_accepted": 0}, {"atoms": "Si6–F9", "group": "F", "length_ang": 1.604, "bond_order": 0.63, "charge": -0.59, "hydrogen_bonds_accepted": 0}, {"atoms": "Si6–O16", "group": "OH", "length_ang": 1.638, "bond_order": 0.72, "charge": -0.89, "hydrogen_bonds_accepted": 1}]}], "barrier": {"at_25_C_kJ_per_mol": {"ωB97M-V": 63.2, "PBE0-D3(BJ)": 59.5, "r²SCAN-D4": 54.9, "LC-ωPBE-D3(BJ)": 59.5, "ωB97M-V in C-PCM": 65.9}, "range_over_the_methods_kJ_per_mol": 11.0, "that_range_as_percent_of_ωB97M-V's_barrier": 17, "by_ωB97M-V_it_runs": "from the separate reactants to saddle 2", "its_parts_by_ωB97M-V_kJ_per_mol": {"energy_in_a_vacuum": -57.7, "the_continuum": 47.1, "zero_point_energy": 9.0, "thermal_enthalpy": -7.1, "minus_T_times_entropy": 72.0}, "the_same_rise_by_the_structures'_B3LYP-D4_kJ_per_mol": 53.4}, "rates": [{"celsius": 25, "barrier_by_ωB97M-V_kJ_per_mol": 63.2, "log10_of_the_rate_per_second_with_1_mol_per_L_of_etchant_with_its_parts_together": {"ωB97M-V": 1.7, "PBE0-D3(BJ)": 2.4, "r²SCAN-D4": 3.2, "LC-ωPBE-D3(BJ)": 2.4, "ωB97M-V in C-PCM": 1.3}}, {"celsius": 80, "barrier_by_ωB97M-V_kJ_per_mol": 76.4, "log10_of_the_rate_per_second_with_1_mol_per_L_of_etchant_with_its_parts_together": {"ωB97M-V": 1.6, "PBE0-D3(BJ)": 2.6, "r²SCAN-D4": 3.3, "LC-ωPBE-D3(BJ)": 2.1, "ωB97M-V in C-PCM": 1.2}}, {"celsius": 160, "barrier_by_ωB97M-V_kJ_per_mol": 95.6, "log10_of_the_rate_per_second_with_1_mol_per_L_of_etchant_with_its_parts_together": {"ωB97M-V": 1.4, "PBE0-D3(BJ)": 2.2, "r²SCAN-D4": 3.0, "LC-ωPBE-D3(BJ)": 1.9, "ωB97M-V in C-PCM": 1.1}}], "net_reaction": {"about": "That bond's reaction with the neutral reagent, between separate molecules in the continuum with no explicit water, each at 1 mol/L but for water, which is pure. Against eight measured equilibria, ωB97M-V's net reactions are 28 kJ/mol (109%) too favourable for the four in which HF replaces a borate's OH, and 6 (47%) off on average for the rest.", "smiles": "O + O[Si](O)(O)O[Si](O)(O)F >> O[Si](O)(O)F + O[Si](O)(O)O", "free_energy_at_25_C_kJ_per_mol": {"ωB97M-V": 1.9, "PBE0-D3(BJ)": 2.2, "r²SCAN-D4": 1.5, "LC-ωPBE-D3(BJ)": 3.6, "CCSD(T)": 3.9, "ωB97M-V in C-PCM": 2.9}, "energy_without_thermal_terms_by_ωB97M-V_kJ_per_mol": 19.5}, "starts_in_the_search": 10127, "series": ["Si–OSi(OH)₃, with OH or F on the centre, in which what changes is the number of F groups on the centre", "M(OH)₂F–OM(OH)₃, in which what changes is the element M", "Si(OH)₂F–OSi(OH)₃ with each etchant"], "structures_ang": {"the separate cluster": ["O -1.373 -2.008 1.056", "Si -1.193 -0.834 -0.059", "O -0.459 -1.336 -1.431", "O -2.723 -0.322 -0.278", "O -0.245 0.373 0.488", "Si 1.176 1.127 0.499", "O 1.483 1.993 -0.837", "O 2.341 0.025 0.709", "F 1.125 2.130 1.755", "H -0.593 -2.498 1.358", "H -0.848 -2.066 -1.935", "H -2.898 0.391 -0.910", "H 0.929 2.752 -1.075", "H 3.277 0.275 0.660"], "the reactants' complex": ["O 2.289 0.803 -2.261", "Si 1.004 -0.003 -2.908", "O 0.923 -1.559 -2.465", "O 1.078 -0.047 -4.533", "O -0.272 0.846 -2.372", "Si -1.452 1.306 -1.376", "O -0.864 1.654 0.100", "O -2.702 0.295 -1.294", "F -2.070 2.647 -2.007", "O -1.777 0.378 2.317", "O -1.503 -2.168 1.955", "S -1.205 -2.573 0.463", "O -2.364 -2.186 -0.343", "O -0.014 -1.784 0.062", "O -0.962 -3.996 0.507", "O 1.701 -0.512 1.580", "O 1.820 1.712 0.264", "O 0.516 0.021 3.753", "H 3.185 0.476 -2.438", "H 0.602 -1.745 -1.549", "H 1.271 0.765 -5.025", "H 0.116 1.783 0.207", "H -2.581 -0.623 -0.939", "H -0.375 0.272 3.410", "H -2.660 0.693 2.566", "H 0.871 0.817 4.180", "H -1.662 -1.165 2.065", "H 1.248 -0.298 2.494", "H 1.816 0.376 1.094", "H 2.343 2.462 0.588", "H 1.044 -1.046 1.034", "H -1.501 0.899 1.522", "H 2.138 1.502 -0.648"], "saddle 1": ["O -1.662 1.609 -1.814", "Si -2.245 0.942 -0.420", "O -2.224 -0.663 -0.630", "O -3.764 1.501 -0.256", "O -1.329 1.365 0.848", "Si 0.003 1.983 1.534", "O 1.429 1.407 0.905", "O -0.082 2.450 3.093", "F 0.038 3.484 0.879", "O -0.450 -1.958 -3.636", "O 1.222 -2.806 -1.535", "S 1.270 -2.024 -0.313", "O -0.030 -1.919 0.365", "O 2.342 -2.388 0.598", "O 1.602 -0.542 -0.843", "O 0.278 0.373 -3.039", "O 2.573 -0.994 3.080", "O 0.043 -0.107 2.541", "H -1.662 2.573 -1.929", "H -1.442 -1.174 -0.312", "H -4.264 1.303 0.551", "H 2.005 2.085 0.513", "H -0.172 1.743 3.749", "H -1.389 -2.119 -3.443", "H -0.098 -0.555 -3.363", "H 1.552 0.157 -0.114", "H 2.600 -1.545 2.271", "H -0.489 0.892 -2.631", "H 0.871 0.134 -2.275", "H 2.655 -1.623 3.814", "H 0.047 -2.423 -2.926", "H 0.945 -0.367 2.859", "H -0.172 -0.795 1.879"], "intermediate 1": ["O -3.097 -0.083 -1.299", "Si -2.323 1.218 -0.710", "O -3.386 2.427 -0.460", "O -1.291 1.722 -1.905", "O -1.498 0.817 0.622", "Si -0.264 1.301 1.604", "O 1.277 1.328 0.929", "O -0.486 1.451 3.235", "F -0.492 2.953 1.294", "O -1.315 -2.069 -2.014", "O 3.055 -2.690 -0.810", "S 2.198 -1.532 -0.716", "O 0.828 -1.836 -0.256", "O 2.853 -0.638 0.410", "O 2.173 -0.714 -1.940", "O -0.021 -0.180 -3.198", "O 2.164 -1.053 3.372", "O 0.029 -0.525 1.965", "H -2.561 -0.881 -1.516", "H -3.894 2.457 0.365", "H -0.759 2.523 -1.767", "H 1.557 2.184 0.572", "H -0.648 2.359 3.533", "H -1.523 -2.943 -2.379", "H -0.584 -0.985 -2.920", "H 2.273 0.178 0.611", "H 2.781 -1.156 2.626", "H -0.463 0.618 -2.760", "H 0.870 -0.329 -2.726", "H 2.174 -1.911 3.827", "H -0.615 -2.198 -1.333", "H 0.793 -0.739 2.591", "H 0.195 -1.073 1.154"], "saddle 2": ["O -1.510 0.250 1.764", "Si -0.986 -1.296 1.860", "O -1.600 -2.135 3.116", "O 0.645 -1.202 2.134", "O -1.339 -1.995 0.458", "Si -1.256 -1.611 -1.246", "O -1.565 0.032 -1.015", "O -2.453 -2.701 -1.626", "F -1.028 -1.292 -2.891", "O 0.421 -2.112 -1.249", "O 0.068 3.229 -0.461", "S 0.725 2.548 -1.574", "O -0.383 1.810 -2.409", "O 1.635 1.478 -1.073", "O 1.374 3.427 -2.520", "O 1.971 0.923 1.457", "O 2.133 -0.810 -2.335", "O 0.061 2.457 2.169", "H -0.990 1.026 2.081", "H 1.552 0.025 1.669", "H 1.137 -1.978 2.445", "H -1.687 0.318 -0.085", "H -2.834 -3.132 -0.847", "H 0.776 -2.427 -0.402", "H 1.251 -1.502 -1.827", "H 0.069 3.160 2.837", "H -0.879 1.099 -1.850", "H 1.331 1.598 1.886", "H 1.873 1.089 0.462", "H 2.001 0.106 -1.960", "H 1.994 -0.744 -3.295", "H -2.484 -2.526 3.041", "H -0.025 2.889 1.286"], "intermediate 2": ["O 1.395 -2.573 -0.814", "Si 1.350 -0.960 -0.600", "O 2.671 -0.374 0.208", "O 1.269 -0.324 -2.105", "O 0.106 -0.468 0.315", "Si -0.793 -1.134 1.678", "O -0.208 0.146 2.624", "O 0.068 -2.566 1.590", "F -1.707 -1.700 3.016", "O 1.916 1.376 2.025", "O 1.159 2.373 -1.739", "S 0.311 3.011 -0.733", "O -0.798 1.930 -0.326", "O -0.459 4.133 -1.216", "O 1.055 3.303 0.503", "O -2.579 0.170 -1.458", "O -1.180 -0.907 -3.258", "O -2.218 -0.945 0.787", "H 1.022 -3.037 -0.036", "H 3.563 -0.448 -0.166", "H 1.284 0.662 -2.138", "H -0.500 0.154 3.548", "H -0.175 -3.233 2.248", "H 1.043 0.896 2.331", "H 1.621 2.165 1.461", "H 2.361 0.737 1.388", "H -0.398 1.048 -0.033", "H -2.135 1.036 -1.311", "H -1.292 -1.869 -3.317", "H -2.024 -0.316 -2.203", "H -0.251 -0.763 -2.958", "H -2.444 -0.337 -0.562", "H -3.032 -1.187 1.254"], "saddle 3": ["O 0.647 -2.188 -1.632", "Si 1.342 -0.992 -0.741", "O 2.628 -1.502 0.126", "O 1.833 0.081 -1.841", "O 0.216 -0.279 0.257", "Si -0.767 -1.108 1.558", "O -0.187 0.053 2.628", "O 0.123 -2.474 1.230", "F -1.675 -1.858 2.777", "O 1.781 1.603 2.397", "O 1.625 2.667 -1.307", "S 0.490 3.122 -0.483", "O -0.495 1.942 -0.358", "O -0.231 4.238 -1.067", "O 0.955 3.438 0.896", "O -2.321 0.456 -1.583", "O -1.267 -1.074 -3.295", "O -2.144 -0.760 0.661", "H 0.302 -2.945 -1.132", "H 2.428 -2.112 0.854", "H 1.808 1.057 -1.659", "H -0.518 -0.008 3.538", "H -0.092 -3.265 1.745", "H 0.986 0.937 2.488", "H 1.478 2.367 1.748", "H 2.528 1.130 1.986", "H -0.091 0.842 -0.008", "H -1.691 1.205 -1.409", "H -1.902 -1.724 -3.635", "H -1.900 -0.161 -2.314", "H -0.597 -1.592 -2.787", "H -2.305 -0.072 -0.702", "H -2.984 -1.025 1.066"], "intermediate 3": ["O 1.208 -2.617 -0.904", "Si 1.357 -1.031 -0.629", "O 2.663 -0.575 0.238", "O 1.269 -0.311 -2.083", "O 0.089 -0.472 0.315", "Si -0.857 -1.225 1.813", "O -0.400 0.156 2.616", "O 0.205 -2.488 1.664", "F -1.703 -1.880 3.107", "O 1.859 1.587 1.948", "O 1.317 2.337 -1.671", "S 0.291 2.942 -0.816", "O -0.674 1.903 -0.355", "O -0.365 4.091 -1.393", "O 1.002 3.461 0.477", "O -2.516 0.254 -1.339", "O -1.224 -0.736 -3.266", "O -2.200 -1.156 0.814", "H 0.934 -3.118 -0.112", "H 3.561 -0.733 -0.093", "H 1.343 0.679 -2.080", "H -0.731 0.235 3.524", "H 0.089 -3.212 2.297", "H 1.059 1.102 2.266", "H 1.377 2.682 1.070", "H 2.344 0.923 1.416", "H -0.205 0.477 0.102", "H -1.960 1.048 -1.110", "H -1.362 -1.687 -3.400", "H -2.022 -0.206 -2.140", "H -0.286 -0.641 -2.978", "H -2.431 -0.353 -0.525", "H -3.032 -1.437 1.227"], "saddle 4": ["O 1.048 -2.194 -0.644", "Si 1.461 -0.722 -0.051", "O 2.862 -0.763 0.774", "O 1.582 0.335 -1.286", "O 0.287 -0.223 0.993", "Si -0.976 -1.402 2.385", "O -0.418 -0.351 3.506", "O 0.010 -2.608 1.852", "F -1.940 -2.265 3.399", "O 2.683 2.869 -0.852", "O -2.023 3.623 -0.493", "S -0.794 2.866 -0.502", "O -0.428 2.292 0.801", "O 0.322 3.902 -0.882", "O -0.759 1.814 -1.548", "O -2.233 -0.353 -1.216", "O -1.061 -2.237 -2.411", "O -2.152 -0.886 1.332", "H 0.690 -2.770 0.064", "H 3.619 -1.253 0.419", "H 0.756 0.771 -1.598", "H 0.269 0.273 3.233", "H -0.129 -3.478 2.257", "H 1.268 3.494 -0.876", "H 3.235 3.220 -1.569", "H 2.548 1.920 -1.063", "H -0.003 0.737 0.938", "H -1.706 0.489 -1.373", "H -0.802 -2.008 -3.317", "H -1.765 -1.126 -1.745", "H -0.221 -2.300 -1.898", "H -2.168 -0.565 -0.227", "H -3.061 -1.102 1.599"], "the products' complex": ["O 2.070 1.663 -1.492", "Si 1.970 0.028 -1.681", "O 2.878 -0.473 -2.941", "O 0.363 -0.192 -1.879", "O 2.566 -0.829 -0.439", "Si 0.117 2.693 1.492", "O 0.681 3.347 0.127", "O 1.200 1.907 2.401", "F -0.372 3.951 2.358", "O -0.905 -2.437 -1.305", "O 1.136 -0.760 1.890", "S -0.073 -1.539 2.164", "O -0.184 -2.743 1.357", "O 0.181 -2.008 3.673", "O -1.286 -0.727 2.172", "O -1.184 1.757 1.156", "O -1.772 1.165 -1.322", "O -3.194 -0.926 -1.281", "H 2.948 2.073 -1.544", "H 2.760 -0.055 -3.807", "H -0.042 -1.095 -1.721", "H 1.157 2.756 -0.507", "H 1.279 0.931 2.290", "H -0.648 -2.672 -0.385", "H -0.891 0.752 -1.605", "H -2.467 -1.597 -1.270", "H 2.079 -0.831 0.415", "H -0.565 -2.543 4.010", "H -1.290 0.883 1.613", "H -2.429 0.353 -1.281", "H -1.618 1.463 -0.370", "H -0.783 -3.239 -1.837", "H -3.681 -1.054 -0.451"]}, "run_times": ["search by a learned potential (OrbMol-v2) plus a model of solvation (33 atoms): 837 s on 32 vCPUs (AMD EPYC).", "convergence of saddles, with the descents to their ends, by B3LYP-D4 in C-PCM water, in PySCF, 4 runs (33 atoms): 1,136 to 1,311 s each on 16 vCPUs (AMD EPYC).", "relaxation of the lowest candidates by B3LYP-D4 in C-PCM water, in PySCF, 5 runs (33 atoms): 758 to 1,213 s each on 16 vCPUs (AMD EPYC, Intel Xeon).", "vibrations by B3LYP-D4 in C-PCM water, in PySCF, 9 runs (33 atoms): 1,223 to 1,840 s each on 32 vCPUs (AMD EPYC, Intel Xeon).", "search by a learned potential (OrbMol-v2) plus a model of solvation, 2 runs (14 to 19 atoms): 110 to 861 s each on 16 vCPUs (AMD EPYC, Intel Xeon).", "relaxation of the lowest candidates by B3LYP-D4 in C-PCM water, in PySCF, 2 runs (14 to 19 atoms): 231 to 283 s each on 8 vCPUs (AMD EPYC).", "vibrations by B3LYP-D4 in C-PCM water, in PySCF, 2 runs (14 to 19 atoms): 184 to 285 s each on 16 vCPUs (AMD EPYC).", "search by a learned potential (OrbMol-v2) plus a model of solvation, 3 runs (3 to 9 atoms): 10 to 208 s each on 4 vCPUs (AMD EPYC).", "relaxation of the lowest candidates by B3LYP-D4 in C-PCM water, in PySCF, 3 runs (3 to 9 atoms): 17 to 61 s each on 4 vCPUs (AMD EPYC).", "vibrations by B3LYP-D4 in C-PCM water, in PySCF, 3 runs (3 to 9 atoms): 7 to 67 s each on 4 vCPUs (AMD EPYC).", "def2-TZVPD single points in PySCF, in four functionals in SMD water, and in ωB97M-V also in C-PCM and a vacuum, 9 runs (33 atoms): 1,577 to 1,907 s each on 8 vCPUs (AMD EPYC, Intel Xeon).", "def2-TZVPD single points in PySCF, in four functionals in SMD water, and in ωB97M-V also in C-PCM and a vacuum, 5 runs (3 to 19 atoms): 18 to 340 s each on 4 vCPUs (AMD EPYC, Intel Xeon)."]}